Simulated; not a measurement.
{"formula": "Cu3MgTe4", "space_group": "P-43m", "property": "relaxed structure and formation energy", "method": {"name": "r²SCAN", "program": "dft", "known_error": "On compounds other than oxides and halides in our tests, it missed measured formation enthalpies by 0.06 eV per atom and volumes by 1.6% on average. Its competing phases and elements may have used any of our builds. Put on one zero, their energies agreed within 0.13 meV per atom in nine of ten, but about one magnetic run in fifty ended in another state."}, "notes": ["A learned potential took the relaxation's first steps, and DFT finished it. No distortion of lower symmetry was looked for, except any that an order of spins or orbitals brings, so the crystal may be unstable against one.", "The values with spin–orbit coupling rest on a further run, with no atom moved. All the others leave it out.", "The hull is built from a list of measured and predicted phases of these elements, in the same method. Most of those were relaxed by a learned potential and then loosely by DFT, which in a few left the potential's cell as it was.", "In our tests the cohesive energies of 22 transition metals missed by 0.4 eV per atom on average, and a compound carries its elements' errors in proportion.", "The states at the Fermi level are averaged over about 0.1 eV.", "The formation energy is relative to fcc Cu, hcp Mg and trigonal Te.", "Our list of phases has no other structure of this formula, so none was compared."], "structure": {"cell": {"a": 5.828}, "sites": [["Cu", "3c", 0, 0.5, 0.5], ["Mg", "1b", 0.5, 0.5, 0.5], ["Te", "4e", 0.2275, 0.2275, 0.2275]], "relaxed_in": "r²SCAN", "before_relaxation": {"source": "a calculated one from the Alexandria database", "space_group": "P-43m", "cell": {"a": 5.846}, "sites": [["Cu", "3c", 0, 0.5, 0.5], ["Mg", "1b", 0.5, 0.5, 0.5], ["Te", "4e", 0.2252, 0.2252, 0.2252]]}}, "values": {"formation_energy_eV_per_atom": -0.225, "energy_above_hull_meV_per_atom": 108, "cohesive_energy_eV_per_atom": 3.03, "band_gap_eV": 0.0, "states_at_fermi_level_per_eV_per_atom": 0.6, "unenhanced_sommerfeld_coefficient_mJ_per_K2_per_mol_of_atoms": 1.41, "density_g_per_cm3": 6.08, "volume_Å3_per_atom": 24.74, "magnetic_order": "none", "formation_energy_with_spin_orbit_eV_per_atom": -0.226, "band_gap_with_spin_orbit_eV": 0.0, "states_at_fermi_level_with_spin_orbit_per_eV_per_atom": 0.6, "dimensions_of_bonding": 3, "is_polar": false, "nearest_neighbours_Å": {"Cu–Te": 2.61, "Mg–Te": 2.75}, "neighbours": {"Cu": "4 Te at 2.61 Å and 2 Mg at 2.91 Å [CuTe₄ tetrahedron, angles 105 to 119°]", "Mg": "4 Te at 2.75 Å and 6 Cu at 2.91 Å [MgTe₄ tetrahedron]", "Te": "3 Cu at 2.61 Å and 1 Mg at 2.75 Å"}, "lowest_mixture_of_other_formulas": [{"formula": "CuTe", "space_group": "C2/m", "share_of_atoms": 0.75, "formation_energy_eV_per_atom": -0.091, "structure_is_from": "our own calculations"}, {"formula": "MgTe", "space_group": "P6_3mc", "share_of_atoms": 0.25, "formation_energy_eV_per_atom": -1.061, "structure_is_from": "the Materials Project"}], "energy_above_that_mixture_meV_per_atom": 108}, "notes_on_the_results": {"notes": ["Through its 4 Te, Cu shares edges with 2 Mg, and corners with 8 Cu (Cu–Te–Cu 104°). Through its 4 Te, Mg shares edges with 6 Cu.", "The CuTe in the mixture lies 12 meV per atom below a measured form, which is in space group Pmmn (COD 1526237).", "No lower state came from starting with parallel or opposed spins."]}, "run_times": {"relaxation_and_ground_state": ["The learned potential PET-MAD, first guess at the structure, which DFT may not use (8 atoms): 12 s on 4 vCPUs (Intel Xeon).", "r²SCAN single point, 7 runs (8 atoms): from 10 s (256 k-points, light settings) to 30 s (256 k-points, spin-polarised, light settings) on 4 vCPUs (Intel Xeon), summing to 2.1 min.", "r²SCAN single point, 3 runs (16 atoms, 128 k-points, spin-polarised, light settings): 11 to 44 s each on 16 vCPUs, summing to 75 s.", "r²SCAN relaxation (8 atoms, 256 k-points, 5 steps): 27 s on 4 vCPUs (Intel Xeon).", "r²SCAN single point with band energies (8 atoms, 256 k-points, bands at 72 k-points): 39 s on 4 vCPUs (Intel Xeon).", "r²SCAN single point with density of states (8 atoms, 5×5×5 k-mesh, 10×10×10 k-mesh for the density of states): 22 s on 4 vCPUs (Intel Xeon).", "r²SCAN+SOC single point with density of states (8 atoms, 5×5×5 k-mesh, 10×10×10 k-mesh for the density of states): 13 s on 16 vCPUs (AMD EPYC).", "Together these used 39 vCPU-minutes."]}}